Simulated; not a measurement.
{"formula": "Fr2Fe3F8", "space_group": "C2/m", "property": "relaxed structure and formation energy", "method": {"name": "r²SCAN+U (U = 2.5 eV on Fe)", "program": "dft", "known_error": "On oxides and halides with a U in our tests, it missed measured formation enthalpies by 0.03 eV per atom and volumes by 1% on average."}, "notes": ["DFT took every step of the relaxation. No distortion of lower symmetry was looked for, except any that an order of spins or orbitals brings, so the crystal may be unstable against one.", "The values with spin–orbit coupling rest on a further run, with no atom moved and the spins started along c. All the others leave it out.", "The hull is built from a list of measured and predicted phases of these elements, in the same method. Most of those were relaxed by a learned potential and then loosely by DFT, which in a few left the potential's cell as it was.", "The energies of the metals with a U, and of O₂, F₂ and Cl₂, each have a shift that is fitted to measured formation enthalpies.", "In our tests on fluorides of Cr and Co, the method favoured the metal's higher valence by about 0.2 eV per metal atom, which bears on the energy above the hull.", "A label such as Fe1 counts that element's sites, in the structure's order.", "The formation energy is relative to bcc Fr (a calculated form, as the solid has never been made), Fe's fitted energy and F₂'s fitted energy.", "Our list of phases has no other structure of this formula, so none was compared.", "Nearly all the compounds of Fr from which the hull is built are copies of like elements' compounds, so a missing competing phase is likelier than usual.", "Francium has no stable isotope, so this crystal is radioactive.", "In our tests on five chlorides and bromides, the gap in r²SCAN with a U was up to 1.5 eV too narrow. We have tested no fluoride, whose gap may be several eV too narrow.", "r²SCAN+U can choose the wrong magnetic order, or give one to a crystal that really has none."], "caution": "Some of these results are doubtful; see the notes after them.", "structure": {"cell": {"a": 14.117, "b": 6.651, "c": 5.549, "beta": 108.65}, "sites": [["Fr", "4i", 0.279, 0, 0.8131], ["Fe", "2a", 0, 0, 0], ["Fe", "4h", 0, 0.256, 0.5], ["F", "4i", 0.0801, 0, 0.3981], ["F", "4i", 0.4059, 0, 0.4918], ["F", "8j", 0.0789, 0.2098, 0.8688]], "relaxed_in": "r²SCAN+U (U = 2.5 eV on Fe)", "before_relaxation": {"source": "a guess, made by putting other elements into a known structure and scaling its cell", "space_group": "C2/m", "cell": {"a": 14.302, "b": 6.51, "c": 5.608, "beta": 108.13}, "sites": [["Fr", "4i", 0.2752, 0, 0.8151], ["Fe", "2a", 0, 0, 0], ["Fe", "4h", 0, 0.2551, 0.5], ["F", "4i", 0.0806, 0, 0.3964], ["F", "4i", 0.4099, 0, 0.5259], ["F", "8j", 0.079, 0.218, 0.8751]]}}, "values": {"formation_energy_eV_per_atom": -2.637, "energy_above_hull_meV_per_atom": 32, "band_gap_eV": 2.4, "gap_is_direct": false, "least_direct_gap_eV": 2.63, "density_g_per_cm3": 5.15, "volume_Å3_per_atom": 18.99, "magnetic_order": "ferromagnetic", "kind_of_order_is_decided_in_this_method": false, "net_moment_μB_per_formula_unit": 12.0, "formation_energy_with_spin_orbit_eV_per_atom": -2.637, "band_gap_with_spin_orbit_eV": 2.4, "dimensions_of_bonding": 3, "is_polar": false, "nearest_neighbours_Å": {"Fe–F": 2.02, "Fr–F": 2.9}, "neighbours": {"Fr": "7 F at 2.90 to 3.62 Å [4 more F at 4.23 Å]", "Fe1": "6 F (4 at 2.06 and 2 at 2.14 Å) [FeF₆ octahedron, angles 79 to 101°]", "Fe2": "6 F (2 at 2.02, 2 at 2.09 and 2 at 2.22 Å) [FeF₆ octahedron, angles 78 to 106°]", "F1": "3 Fe (1 at 2.14 and 2 at 2.22 Å) and 1 Fr at 3.01 Å", "F2": "2 Fe at 2.09 Å (102° apart) and 2 Fr at 2.90 and 3.62 Å", "F3": "2 Fe at 2.02 and 2.06 Å (106° apart) and 2 Fr at 2.93 and 3.25 Å"}, "shortest_distances_of_other_pairs_Å": {"Fe–Fe": 3.25}, "lowest_mixture_of_other_formulas": [{"formula": "FrFeF3", "space_group": "C2/m", "share_of_atoms": 0.769, "formation_energy_eV_per_atom": -2.708, "structure_is_by_analogy": true}, {"formula": "FeF2", "space_group": "P4_2/mnm", "share_of_atoms": 0.231, "formation_energy_eV_per_atom": -2.537, "structure_is_from": "the Materials Project"}], "energy_above_that_mixture_meV_per_atom": 32}, "notes_on_the_results": {"notes": ["Through its 6 F, each Fe shares edges with 4 Fe. That count leaves out Fr.", "The magnetic order is undecided, since the lowest states are too close to rank with confidence.", "Occupations of the d shells' natural orbitals, out of 1 for each spin, with U = 2.5 eV on Fe: Fe1, majority 1.00 × 5 and minority 0.99, 0.09, 0.07, 0.03, 0.02; Fe2, majority 1.00 × 4, 0.99 and minority 0.99, 0.09, 0.06, 0.04, 0.03.", "The electrons with a U may settle in several states, and this is the lowest that a search found in this cell.", "The band gap runs from the top of the valence bands at the zone-boundary point k = (0.5, 0.5, −0.5) in the minority spin to the bottom of the conduction bands at Γ in the other. The least direct gap within one spin lies at Γ. Here k is in the reciprocal axes of the conventional cell."]}, "run_times": {"relaxation_and_ground_state": ["r²SCAN+U single point, 17 runs: from 17 s (13 atoms, 30 k-points, light settings) to 7.5 min (13 atoms, 48 k-points, spin-polarised) on 4 vCPUs (Intel Xeon), summing to 25 min.", "r²SCAN+U single point, 9 runs (spin-polarised): from 13 s (26 atoms, 16 k-points, light settings) to 91 s (26 atoms, 80 k-points) on 16 vCPUs, summing to 5.8 min.", "r²SCAN+U search for the lowest filling of the orbitals, 2 runs (13 atoms, 12 k-points, spin-polarised, light settings): 23 s to 2.1 min each on 4 vCPUs (Intel Xeon).", "r²SCAN+U relaxation (13 atoms, 48 k-points, spin-polarised, 8 steps): 1.9 min on 16 vCPUs (Intel Xeon).", "r²SCAN+U single point with band energies, 2 runs (13 atoms, 160 k-points, spin-polarised): 54 s (bands at 106 k-points) and 54 s (bands at 35 k-points) on 16 vCPUs (Intel Xeon).", "r²SCAN+U single point with band energies (13 atoms, 30 k-points, bands at 15 k-points, spin-polarised): 77 s on 4 vCPUs (Intel Xeon).", "r²SCAN+U+SOC single point with band energies (13 atoms, 30 k-points, bands at 15 k-points): 45 s on 16 vCPUs (AMD EPYC).", "Together these used 4.7 vCPU-hours."]}}